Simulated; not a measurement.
{"formula": "C8H12CaN2O8", "space_group": "P2_1/c", "property": "effective masses", "method": {"name": "r²SCAN+rVV10 without spin–orbit coupling or phonons, as the bare bands' conductivity masses, averaged over each edge's carriers at 300 K", "program": "The DFT code and BoltzTraP2 26.3.1"}, "notes": ["A carrier's mass is the harmonic mean over directions.", "The distance to the next band is the least at one k-point, among the states within 0.1 eV of the edge.", "Values are capped at 50 mₑ. A heavier mass is only rough, and the interpolation's noise can make it far too light.", "Coordinates of k are in the reciprocal axes of the conventional cell.", "The remaining notes are on the crystal's structure and ground state.", "The gap in r²SCAN+rVV10 is typically 20 to 30% too narrow, by our tests."], "caution": "Some of these results are doubtful; see the notes after them.", "values": {"electron_mass_mₑ": 3.8, "electron_masses_by_direction_mₑ": {"along b": 2.2, "along a": 3.0, "normal to the ab plane": "over 50"}, "electron_density_of_states_mass_mₑ": 6.2, "effective_density_of_conduction_states_at_300_K_per_cm3": 3.9e+20, "conduction_bottom_at": "zone-boundary point k = (0, 0.5, 0)", "distance_to_the_next_conduction_band_eV": 0.0, "hole_mass_mₑ": 3.4, "hole_masses_by_direction_mₑ": {"along c": 2.1, "along b": 2.5, "normal to the bc plane": "over 50"}, "hole_density_of_states_mass_mₑ": 4.7, "effective_density_of_valence_states_at_300_K_per_cm3": 2.5e+20, "valence_top_at": "Γ", "distance_to_the_next_valence_band_eV": 0.0}, "structure": {"cell": {"a": 7.469, "b": 5.566, "c": 14.359, "beta": 115.19}, "sites": [["Ca", "2a", 0, 0, 0], ["C", "4e", 0.2065, 0.0274, 0.2935], ["C", "4e", 0.2587, 0.2267, 0.2356], ["C", "4e", 0.3472, 0.1775, 0.4662], ["C", "4e", 0.4885, 0.6855, 0.9278], ["O", "4e", 0.1355, 0.2538, 0.142], ["O", "4e", 0.2259, 0.7021, 0.09], ["O", "4e", 0.2175, 0.1631, 0.9408], ["O", "4e", 0.4102, 0.15, 0.7797], ["N", "4e", 0.3475, 0.0104, 0.4004], ["H", "4e", 0.0584, 0.0611, 0.2878], ["H", "4e", 0.2039, 0.6435, 0.7556], ["H", "4e", 0.1952, 0.5443, 0.1104], ["H", "4e", 0.3636, 0.74, 0.1377], ["H", "4e", 0.4102, 0.6443, 0.4214], ["H", "4e", 0.447, 0.1943, 0.6276]], "relaxed_in": "r²SCAN+rVV10", "starting_structure": "a measured one from the Crystallography Open Database"}, "ground_state": {"method": "r²SCAN+rVV10", "program": "dft", "energy_above_hull_meV_per_atom": 129, "magnetic_order": "none"}, "notes_on_the_results": {"notes": ["Electrons, whose edge lies at the zone-boundary point k = (0, 0.5, 0): 2.16 mₑ along b, 3.01 along a and 580 normal to the ab plane, with a harmonic mean of 3.77. Their density-of-states mass, with all bands and valleys, is 6.23 mₑ. Two bands meet at the edge.", "Holes, whose edge lies at Γ: 2.12 mₑ along c, 2.46 along b and 110 normal to the bc plane, with a harmonic mean of 3.38. Their density-of-states mass, with all bands and valleys, is 4.66 mₑ. At the edge's own wavevector, the next band lies 0.27 eV lower. Among the states within 0.1 eV of the edge, that vertical distance falls to zero."], "on_the_method": {"known_error": "We have no test on bands as narrow as its electrons' and holes', whose masses depend strongly on the functional, and whose real carriers often hop as small polarons."}}, "run_times": {"this_property": ["r²SCAN+rVV10 single point with band energies, 7 runs (62 atoms, 18 k-points): from 10 s (bands at 1 k-point) to 1.7 min (bands at 320 k-points) on 16 vCPUs (AMD EPYC), summing to 6.2 min.", "BoltzTraP2, band interpolation and Boltzmann transport (62 atoms, 8 bands, 547 irreducible k-points): 30 s on 4 vCPUs (AMD EPYC).", "Together these used 1.7 vCPU-hours."]}}